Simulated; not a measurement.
{"formula": "KNaPaI6", "space_group": "P-31c", "property": "Bader charges", "method": {"name": "r²SCAN+rVV10, with Bader's analysis of the density", "program": "our DFT code", "known_error": "In our tests on over 100 crystals, our DFT code's and VASP's mean charges of an element differed by 0.01 e in the median, and by about 0.3 e at most, in perchlorates, where our DFT code's match a calculation with all the electrons."}, "notes": ["A Bader charge is not an oxidation state: in a salt it's usually smaller, and in an alloy it also counts how the atoms share the space.", "Our own script averages the atoms' charges, and gives any maximum of the density on a bond between two like atoms of a non-metal or metalloid to those atoms.", "The values leave out spin–orbit coupling.", "The remaining notes are on the crystal's structure and ground state.", "Few compounds of Pa have been made, so a missing competing phase is likelier than usual.", "A partly filled 5f shell has several states in r²SCAN, and a calculation can end in one that is up to 0.1 eV per atom above the lowest, with another gap and another ranking of the magnetic orders.", "r²SCAN puts the filled 5f levels of protactinium too high and the empty ones too low, so the real gap may be much wider than r²SCAN's, as it was by 1.5 to 2 eV in our tests of three dioxides.", "With spin–orbit coupling a gap in r²SCAN+rVV10 is usually too narrow, so it needn't be nearer the real one than the gap without.", "r²SCAN+rVV10 can choose the wrong magnetic order, or give one to a crystal that really has none."], "caution": "The crystal's structure or ground state is in some doubt; see the notes after the results.", "structure": {"cell": {"a": 7.954, "c": 14.644}, "sites": [["K", "2b", 0, 0, 0], ["Na", "2c", "1/3", "2/3", 0.25], ["Pa", "2d", "2/3", "1/3", 0.25], ["I", "12i", 0.0127, 0.3682, 0.6289]], "relaxed_in": "r²SCAN+rVV10", "starting_structure": "a calculated one from the Alexandria database"}, "values": {"mean_charges_e": {"K": 0.84, "Na": 0.87, "Pa": 2.13, "I": -0.64}, "mean_basin_volumes_Å3": {"K": 22.8, "Na": 10.0, "Pa": 22.5, "I": 56.1}}, "ground_state": {"method": "r²SCAN+rVV10", "program": "our DFT code", "energy_above_hull_meV_per_atom": 25, "magnetic_order": "ferromagnetic", "kind_of_order_is_decided_in_this_method": false}, "notes_on_the_results": {"notes": ["The basins leave out 2% of the cell, where the density is under 0.001 electrons per bohr³.", "The remaining notes are on the crystal's structure and ground state.", "The ground state's moments on protactinium are the spins alone, without the orbital moments that spin–orbit coupling brings. The real moments on protactinium, and their order, may be quite different, or they may vanish.", "The magnetic order is undecided, since the lowest states are too close to rank with confidence. The spins lie 8.0 Å or more apart and hardly couple, so they would be paramagnetic at all but the lowest temperatures.", "The ground state's band edges weren't searched for again with spin–orbit coupling, so its gap with that may be too wide."]}, "run_times": {"this_property": ["Our DFT code, r²SCAN+rVV10 single point with Bader charges (18 atoms, 75 k-points, spin-polarised): 97 s on 16 vCPUs (Intel Xeon)."]}}